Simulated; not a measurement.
{"formula": "Zn6VO4(PO4)3", "space_group": "P1", "property": "Seebeck coefficient against doping and temperature", "of": {"carriers": "holes"}, "method": {"name": "Boltzmann equation at a constant relaxation time, on r²SCAN's bands with spin–orbit coupling", "program": "The DFT code and BoltzTraP2 26.3.1", "known_error": "In our only tests with gaps over 1 eV in r²SCAN, on three oxides and TiCoSb, whose gaps reach 2.2 eV, it fell short of all 14 measured coefficients, typically by a third."}, "notes": ["BoltzTraP2 interpolated the bands from 118 k-points that symmetry leaves distinct, and misses further points near the edges by about 2 meV.", "Each mass is that of one parabolic band with as many holes and the same conductivity or Seebeck coefficient.", "The values without an axis are for grains of all orientations side by side. In so low a symmetry the axes are the conductivity's principal ones, which are found anew at each doping and temperature.", "While one sign of carrier conducts, the coefficient depends on how the relaxation time changes with energy, and not on its length. The second set of values has scattering in proportion to the density of states, which in doped crystals missed measurements by more, nearly always falling short, and sometimes had the wrong sign.", "Doping only moves the Fermi level in the static crystal's bands, which is crude at 10²¹ per cm³. Phonon drag and polarons are left out, and whether the crystal can be so doped or so heated isn't calculated.", "The remaining notes are on the crystal's structure and ground state.", "In our tests on thirteen oxides of pentavalent V, the gap in r²SCAN was from 13% narrower than the measured one to 30% wider, and more often wider."], "caution": "Some of these results are doubtful; see the notes after them.", "values": {"net_doping_per_cm3": [1e+18, 1e+19, 1e+20, 1e+21], "seebeck_coefficient_microvolt_per_K": {"300 K": [713, 515, 318, 130], "600 K": [782, 584, 386, 190], "900 K": [820, 622, 423, 226]}, "seebeck_coefficient_with_scattering_by_density_of_states_microvolt_per_K": {"300 K": [654, 456, 261, 84], "600 K": [740, 542, 344, 150], "900 K": [786, 588, 389, 192]}, "seebeck_coefficient_by_axis_microvolt_per_K": {"best conducting": {"300 K": [716, 518, 320, 128], "600 K": [775, 576, 378, 180], "900 K": [811, 612, 414, 215]}, "second": {"300 K": [700, 501, 305, 125], "600 K": [786, 588, 390, 198], "900 K": [828, 630, 432, 235]}, "third": {"300 K": [742, 544, 346, 150], "600 K": [794, 596, 397, 197], "900 K": [826, 627, 429, 230]}}, "conductivity_over_relaxation_time_1e18_per_ohm_m_s": {"300 K": [0.0046, 0.046, 0.45, 3.7], "600 K": [0.0027, 0.027, 0.26, 2.3], "900 K": [0.0018, 0.018, 0.18, 1.6]}, "conductivity_over_relaxation_time_by_axis_1e18_per_ohm_m_s": {"best conducting": {"300 K": [0.0065, 0.065, 0.64, 5.4], "600 K": [0.0037, 0.037, 0.36, 3.2], "900 K": [0.0023, 0.023, 0.23, 2.1]}, "second": {"300 K": [0.0054, 0.054, 0.52, 3.9], "600 K": [0.003, 0.03, 0.3, 2.6], "900 K": [0.0021, 0.021, 0.2, 1.9]}, "third": {"300 K": [0.002, 0.02, 0.2, 1.8], "600 K": [0.0014, 0.014, 0.13, 1.2], "900 K": [0.00093, 0.0093, 0.093, 0.86]}}, "fermi_level_below_the_valence_band_top_eV": {"300 K": [-0.16, -0.1, -0.04, 0.04], "600 K": [-0.38, -0.26, -0.14, -0.01], "900 K": [-0.62, -0.44, -0.26, -0.08]}, "conductivity_mass_in_electron_masses": {"300 K": [6.1, 6.1, 6.3, 7.6], "600 K": [10, 11, 11, 12], "900 K": [16, 16, 16, 17]}, "seebeck_mass_in_electron_masses": {"300 K": [5.5, 5.5, 5.5, 5.0], "600 K": [4.7, 4.7, 4.7, 4.4], "900 K": [4.2, 4.2, 4.2, 4.0]}, "highest_power_factor_over_relaxation_time_1e10_W_per_m_K2_s": {"300 K": 7.0, "600 K": 8.4, "900 K": 8.2}, "doping_at_that_power_factor_per_cm3": {"300 K": 5e+20, "600 K": 1e+21, "900 K": 1e+21}, "seebeck_coefficient_at_that_power_factor_microvolt_per_K": {"300 K": 181, "600 K": 193, "900 K": 226}, "gap_of_these_bands_eV": 3.81}, "structure": {"cell": {"a": 5.323, "b": 8.305, "c": 8.361, "alpha": 74.06, "beta": 71.95, "gamma": 89.96}, "sites": [["Zn", "1a", 0, 0, 0], ["Zn", "1a", 0.0181, 0.466, 0.6331], ["Zn", "1a", 0.3714, 0.9214, 0.2596], ["Zn", "1a", 0.5797, 0.5081, 0.9887], ["Zn", "1a", 0.9057, 0.9586, 0.627], ["Zn", "1a", 0.9702, 0.4393, 0.2464], ["V", "1a", 0.3995, 0.2421, 0.39], ["P", "1a", 0.1358, 0.6871, 0.8657], ["P", "1a", 0.5656, 0.1793, 0.8752], ["P", "1a", 0.8088, 0.7451, 0.3808], ["O", "1a", 0.0413, 0.8613, 0.2231], ["O", "1a", 0.0338, 0.8656, 0.8357], ["O", "1a", 0.1657, 0.6335, 0.7027], ["O", "1a", 0.2455, 0.0415, 0.4345], ["O", "1a", 0.2663, 0.3151, 0.5611], ["O", "1a", 0.2661, 0.1815, 0.9314], ["O", "1a", 0.3289, 0.3766, 0.2096], ["O", "1a", 0.3839, 0.6917, 0.9183], ["O", "1a", 0.5739, 0.7372, 0.3154], ["O", "1a", 0.6366, 0.0666, 0.0383], ["O", "1a", 0.6896, 0.1185, 0.7163], ["O", "1a", 0.6938, 0.3622, 0.8342], ["O", "1a", 0.7308, 0.2409, 0.3341], ["O", "1a", 0.7538, 0.8056, 0.5417], ["O", "1a", 0.9083, 0.5656, 0.4214], ["O", "1a", 0.9125, 0.5653, 0.0258]], "relaxed_in": "r²SCAN", "starting_structure": "a calculated one from the Materials Project"}, "ground_state": {"method": "r²SCAN", "program": "dft", "energy_above_hull_meV_per_atom": 5, "magnetic_order": "none"}, "notes_on_the_results": {"notes": ["The holes are so heavy that they may hop rather than move in bands, which the calculation assumes.", "The bands have a gap of 3.81 eV, against a gap of 3.81 eV without spin–orbit coupling.", "Within 0.3 eV of their top, the valence bands have maxima at the zone-boundary point k = (0.5, 0, 0) (one valley), at Γ (one valley, 0.02 eV lower), at a point near k = (0.32, 0.02, 0.13) (2 valleys, 0.10 eV lower), at the zone-boundary point k = (0.5, 0, 0) (one valley, 0.19 eV lower) and further off at other points. Here k is in the reciprocal axes of the conventional cell. Valleys with a barrier of under 15 meV between them count as one.", "The highest power factor is sought among the dopings of 10¹⁷ to 10²¹ per cm³ that give the coefficient the carriers' own sign, and leave the Fermi level within 0.5 eV of the gap. At 900 K it is still rising at one of those limits."]}, "run_times": {"this_property": ["r²SCAN+SOC single point with band energies, 2 runs (26 atoms, 36 k-points): 1.7 min (bands at 68 k-points) and 2.7 min (bands at 90 k-points) on 16 vCPUs (Intel Xeon).", "BoltzTraP2, band interpolation and Boltzmann transport (26 atoms, 34 bands, 118 irreducible k-points): 6 s on 4 vCPUs (AMD EPYC).", "BoltzTraP2, band interpolation and search for valleys (26 atoms, 34 bands, 118 irreducible k-points): 2 s on 4 vCPUs (AMD EPYC).", "Together these used 71 vCPU-minutes."]}}